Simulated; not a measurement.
{"formula": "Rb6HCl5", "space_group": "C2/m", "property": "effective masses", "method": {"name": "r²SCAN+rVV10 without spin–orbit coupling or phonons, as the bare bands' conductivity masses, averaged over each edge's carriers at 300 K", "program": "The DFT code and BoltzTraP2 26.3.1", "known_error": "We have no test on bands as narrow as its holes', whose masses depend strongly on the functional, and whose real carriers often hop as small polarons, while in our tests the electrons' masses of 12 semiconductors were 8% off HSE06's."}, "notes": ["A carrier's mass is the harmonic mean over directions.", "The distance to the next band is the least at one k-point, among the states within 0.1 eV of the edge.", "A density-of-states mass gives the effective density of states at 300 K, and can lie under the conductivity mass where a band isn't parabolic.", "Coordinates of k are in the reciprocal axes of the conventional cell.", "The remaining notes are on the crystal's structure and ground state.", "The gap in r²SCAN+rVV10 is typically 20 to 30% too narrow, by our tests."], "values": {"electron_mass_mₑ": 1.0, "electron_masses_by_direction_mₑ": {"at 5° from [10−1]": 1.0, "at 5° from [101]": 1.0, "along b": 1.1}, "electron_density_of_states_mass_mₑ": 1.0, "effective_density_of_conduction_states_at_300_K_per_cm3": 2.6e+19, "conduction_bottom_at": "Γ", "distance_to_the_next_conduction_band_eV": 0.92, "hole_mass_mₑ": 35, "hole_masses_by_direction_mₑ": {"at 12° from c": 29, "along b": 37, "at 12° from the normal to the bc plane": 40}, "hole_density_of_states_mass_mₑ": 19, "effective_density_of_valence_states_at_300_K_per_cm3": 2e+21, "valence_top_at": "near k = (0.41, 1, −0.18)", "distance_to_the_next_valence_band_eV": 1.9}, "structure": {"cell": {"a": 7.934, "b": 13.735, "c": 7.928, "beta": 109.52}, "sites": [["Rb", "4i", 0.2392, 0, 0.7563], ["Rb", "8j", 0.2414, 0.1606, 0.2429], ["H", "2a", 0, 0, 0], ["Cl", "2d", 0, 0.5, 0.5], ["Cl", "4g", 0, 0.334, 0], ["Cl", "4h", 0, 0.1704, 0.5]], "relaxed_in": "r²SCAN+rVV10", "starting_structure": "a calculated one from the Alexandria database"}, "ground_state": {"method": "r²SCAN+rVV10", "program": "dft", "energy_above_hull_meV_per_atom": 11, "magnetic_order": "none"}, "run_times": {"this_property": ["r²SCAN+rVV10 single point with band energies, 5 runs (12 atoms, 3×3×3 k-mesh): from 6 s (bands at 80 k-points) to 22 s (bands at 320 k-points) on 16 vCPUs (Intel Xeon), summing to 61 s.", "r²SCAN+rVV10 single point with band energies (12 atoms, 3×3×3 k-mesh, bands at 1 k-point): 7 s on 4 vCPUs (Intel Xeon).", "BoltzTraP2, band interpolation and Boltzmann transport (12 atoms, 2 bands, 261 irreducible k-points): 3 s on 4 vCPUs (AMD EPYC).", "Together these used 17 vCPU-minutes."]}}